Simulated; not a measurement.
{"formula": "CaS3O10", "space_group": "P2_1/c", "property": "refractive index and optical absorption", "method": {"name": "r²SCAN by independent particles, moved to HSE06's gap, without excitons, local fields, phonons or spin–orbit coupling", "program": "dft", "known_error": "In our tests on 54 crystals with direct gaps over 1.2 eV, it missed the refractive index measured below the gap by 3% on average, while Abbe numbers were about a quarter too high, and absorption near the edge was often only half the measured."}, "notes": ["The onsets share the error of HSE06's gap. In our tests on 19 crystals other than halides to which it gave over 6 eV, HSE06 missed the measured gap, mostly an edge of absorption, by 0.65 eV on average, and was usually too narrow.", "The remaining notes are on the crystal's structure and ground state.", "The gap in r²SCAN is typically 20 to 30% too narrow, by our tests."], "structure": {"cell": {"a": 8.425, "b": 9.075, "c": 12.935, "beta": 128.83}, "sites": [["Ca", "4e", 0.2259, 0.2253, 0.0228], ["S", "4e", 0.0556, 0.0763, 0.2128], ["S", "4e", 0.2961, 0.612, 0.1388], ["S", "4e", 0.3533, 0.6645, 0.502], ["O", "4e", 0.0078, 0.5759, 0.6728], ["O", "4e", 0.0918, 0.6552, 0.0795], ["O", "4e", 0.1182, 0.1609, 0.1497], ["O", "4e", 0.1646, 0.1045, 0.3511], ["O", "4e", 0.1784, 0.6497, 0.3488], ["O", "4e", 0.3196, 0.5644, 0.5716], ["O", "4e", 0.328, 0.0423, 0.6338], ["O", "4e", 0.3299, 0.6721, 0.0273], ["O", "4e", 0.4526, 0.6863, 0.26], ["O", "4e", 0.4608, 0.1578, 0.9793]], "relaxed_in": "r²SCAN", "starting_structure": "a calculated one from the Materials Project"}, "values": {"refractive_index_at_long_wavelengths": 1.58, "electronic_permittivity": 2.51, "refractive_index_at_589_nm": 1.6, "birefringence_at_long_wavelengths": 0.006, "birefringence_at_589_nm": 0.006, "abbe_number": 74, "onset_of_direct_absorption_at_1_per_μm_eV": 7.74, "onset_above_band_gap_eV": 0.46, "onset_of_direct_absorption_at_10_per_μm_eV": 8.62, "direct_absorption_at_589_nm_per_μm": 0, "efficiency_of_an_ideal_solar_cell_0.5_μm_thick_by_direct_absorption_percent": 0.0}, "ground_state": {"method": "r²SCAN", "program": "dft", "energy_above_hull_meV_per_atom": 0, "magnetic_order": "none"}, "notes_on_the_results": {"notes": ["Every transition is moved up by 1.31 eV, which makes the least direct gap 7.28 eV, as in HSE06. That is also its band gap.", "The transition across r²SCAN's least direct gap, at Γ, is forbidden or nearly so: its Kane energy 2|p|²/m is under 0.01 eV. The first transition at that point whose mean Kane energy is 1 eV or more lies 1.41 eV higher.", "Direct absorption that is under 1 per μm, but can still matter in a thick piece, begins at the least direct gap of 7.28 eV.", "Some polarisation reaches 1 per μm at 7.70 eV, and at 7.84 eV all of them do, a spread of 0.14 eV. The first polarisation lies along b and the last at 18° from c, 90° apart.", "Up to 14 eV, the mean ε₂, smoothed, has peaks of 0.24 at 8.2 eV, 3.0 at 9.9 eV, 3.3 at 11.3 eV and 2.6 at 12.9 eV."]}, "run_times": {"this_property": ["HSE06 single point with band energies (56 atoms, 8 k-points, bands at 4 k-points): 48 s on 32 vCPUs (AMD EPYC).", "r²SCAN single point with independent-particle optics, 2 runs (56 atoms, 24 k-points): 46 s (1 k-point for the optics, 133 empty bands) and 15 min (196 empty bands) on 16 vCPUs (AMD EPYC).", "Together these used 4.6 vCPU-hours."]}}